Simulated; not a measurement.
{"formula": "VSi2", "space_group": "P6_222", "property": "surface energy and work function", "of": {"face": "(1 0 -1 0)", "terminations": ["V, with 2 Si at 0.64 Å beneath it as cut", "2 Si, with Si at 0.64 Å beneath it as cut"]}, "method": {"name": "r²SCAN on a slab", "program": "dft", "known_error": "In our r²SCAN tests on four faces of Fe and Ni, work functions were 0.25 to 1.0 eV too low, and Fe's mean surface energy matched measurement; other magnets' are untested."}, "notes": ["The slab was started in the crystal's magnetic order, and no other was tried at the face.", "The surface stress is rough: in our test on one face of a metal, it went from 0.8 to 1.9 N/m with the mesh and the thickness.", "The cut breaks 31.4 V–Si (2.49 to 2.65 Å), 24.4 Si–Si (2.46 to 2.65 Å) and 7.0 V–V (3.09 Å) bonds per nm², for the two new faces together.", "The slab's two sides differ, so its energy and stress are their means, and any pair of numbers is in the order of the terminations.", "The slab is bare and stoichiometric. A learned potential (PET-OMat) chose its cut and starting positions, from which r²SCAN relaxed it, with its middle held. A reconstruction may have been missed, and no other thickness was tried."], "caution": "The crystal's structure or ground state is in some doubt; see the notes after the results.", "structure": {"cell": {"a": 4.53, "c": 6.325}, "sites": [["V", "3c", 0.5, 0, 0], ["Si", "6i", 0.1626, 0.3252, 0]], "relaxed_in": "r²SCAN", "starting_structure": "a calculated one from the Materials Project", "slab": {"atoms": 27, "thickness_A": 11.8, "surface_cell": {"a": 4.53, "b": 6.33, "gamma": 90.0}}}, "values": {"mean_surface_energy_J_per_m2": 2.36, "work_function_eV": [3.66, 4.41], "mean_tensile_surface_stress_averaged_over_directions_N_per_m": 1.4, "outer_atoms_move_out_from_slab_middle_A": [{"V": -0.14}, {"Si": -0.15}]}, "measured": ["The measured work function is 4.63 eV, on a bulk sample (quoted by Drummond, 1999).", "A measured value depends on the face, and on how clean and flat the surface was.", "Measured on VSi2 (P6222): work function 3.2 eV (298 K)."], "ground_state": {"method": "r²SCAN", "program": "dft", "energy_above_hull_meV_per_atom": 0, "magnetic_order": "ferromagnetic", "kind_of_order_is_decided_in_this_method": false}, "notes_on_the_results": {"notes": ["Another cut of this face gives 2.34 J/m².", "The remaining notes are on the crystal's structure and ground state.", "The magnetic order is undecided, since the lowest states are too close to rank with confidence. DFT often gives a metal weak moments that the real one lacks, so this one's may not be real."]}, "run_times": {"this_property": ["The learned potential PET-OMat, first guess at the structure, which DFT may not use (9 atoms): 6 s on 4 vCPUs (AMD EPYC).", "The learned potential PET-OMat, screening and relaxations of candidate slabs, 4 runs (at most 96 atoms): from 25 s (1 face) to 1.8 min (14 faces) on 16 vCPUs, summing to 4.0 min.", "r²SCAN relaxation in a fixed cell, 6 runs (spin-polarised, cell with vacuum): from 2.1 min (18 atoms, 64 k-points, 4 steps) to 25 min (36 atoms, 40 k-points, 7 steps) on 16 vCPUs, summing to 84 min.", "r²SCAN single point, 13 runs: from 42 s (9 atoms, 1,584 k-points, spin-polarised) to 16 min (54 atoms, 60 k-points, spin-polarised, cell with vacuum) on 16 vCPUs, summing to 72 min.", "r²SCAN single point (9 atoms, 1,680 k-points): 98 s on 4 vCPUs (AMD EPYC).", "Together these used 43 vCPU-hours.", "These runs were for 5 cuts of its faces together."]}}